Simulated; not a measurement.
{"formula": "Na2AgMnCl5", "space_group": "Cmc2_1", "property": "altermagnetism and spin splitting", "method": {"name": "r²SCAN+U (U = 1.7 eV on Mn)", "program": "dft", "known_error": "Its classing of a given order agreed with a second analysis for all 137 antiferromagnets in our tests, so it is as sure as the calculated order and structure."}, "notes": ["These values belong to the calculated collinear order, which may well not be the real one, and another order would have others.", "The remaining notes are on the crystal's structure and ground state.", "In our tests on five chlorides and bromides, the gap in r²SCAN with a U was up to 1.5 eV too narrow.", "r²SCAN+U can choose the wrong magnetic order, or give one to a crystal that really has none."], "caution": "Some of these results are doubtful; see the notes after them.", "structure": {"cell": {"a": 3.831, "b": 16.116, "c": 13.787}, "sites": [["Na", "4a", 0, 0.0678, 0], ["Na", "4a", 0, 0.1427, 0.3907], ["Ag", "4a", 0, 0.4466, 0.2228], ["Mn", "4a", 0, 0.2456, 0.6244], ["Cl", "4a", 0, 0.0922, 0.5979], ["Cl", "4a", 0, 0.2472, 0.9895], ["Cl", "4a", 0, 0.269, 0.2481], ["Cl", "4a", 0, 0.3958, 0.6347], ["Cl", "4a", 0, 0.4867, 0.8865]], "relaxed_in": "r²SCAN+U (U = 1.7 eV on Mn)", "starting_structure": "a calculated one from the Alexandria database"}, "values": {"is_altermagnet": false, "largest_spin_moment_within_a_sphere_μB": 4.43, "best_other_order_less_best_altermagnet_meV_per_magnetic_atom": -0.3}, "ground_state": {"method": "r²SCAN+U", "program": "dft", "energy_above_hull_meV_per_atom": 37, "magnetic_order": "antiferromagnetic"}, "notes_on_the_results": {"notes": ["In the calculated order, spins are opposed in all of the Mn–Mn pairs at 3.83 Å. The real crystal's pattern can be another.", "It isn't an altermagnet, since a translation takes one spin's atoms to the other's, which makes the two spins' bands the same at every k-point. Of the orders that were searched, the best altermagnet lies within 0.5 meV per Mn of it, which is too close to rank. That compares the best order of each sort on the structure and k-points of the search's rougher runs, and so leaves out what each gains by relaxing."]}}